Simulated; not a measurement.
{"formula": "Li3Mg2BrO6", "space_group": "C2/m", "property": "effective masses", "method": {"name": "r²SCAN without spin–orbit coupling or phonons, as the bare bands' conductivity masses, averaged over each edge's carriers at 300 K", "program": "The DFT code and BoltzTraP2 26.3.1", "known_error": "In our tests against HSE06 with spin–orbit coupling, r²SCAN's mean masses were 8% off for the electrons of 12 semiconductors and 13% off for the holes of nine, which were mostly too light."}, "notes": ["A carrier's mass is the harmonic mean over directions.", "The distance to the next band is the least at one k-point, among the states within 0.1 eV of the edge.", "Coordinates of k are in the reciprocal axes of the conventional cell.", "The remaining notes are on the crystal's structure and ground state.", "The gap in r²SCAN is typically 20 to 30% too narrow, by our tests."], "values": {"electron_mass_mₑ": 1.3, "electron_masses_by_direction_mₑ": {"at 12° from [10−1]": 2.6, "across that direction": 1.1}, "electron_density_of_states_mass_mₑ": 1.8, "effective_density_of_conduction_states_at_300_K_per_cm3": 6e+19, "conduction_bottom_at": "zone-boundary point k = (0, 0, 0.5)", "distance_to_the_next_conduction_band_eV": 0.44, "hole_mass_mₑ": 2.0, "hole_masses_by_direction_mₑ": {"at 17° from the normal to the bc plane": 1.2, "at 17° from c": 2.7, "along b": 3.8}, "hole_density_of_states_mass_mₑ": 4.6, "effective_density_of_valence_states_at_300_K_per_cm3": 2.5e+20, "valence_top_at": "near k = (0.25, 0.02, 0.28)", "distance_to_the_next_valence_band_eV": 1.31}, "structure": {"cell": {"a": 5.163, "b": 8.957, "c": 5.144, "beta": 109.43}, "sites": [["Li", "2a", 0, 0, 0], ["Li", "4g", 0, 0.342, 0], ["Mg", "4h", 0, 0.1672, 0.5], ["Br", "2d", 0, 0.5, 0.5], ["O", "4i", 0.2541, 0, 0.7305], ["O", "8j", 0.2379, 0.3392, 0.7333]], "relaxed_in": "r²SCAN", "starting_structure": "a calculated one from the Open Quantum Materials Database"}, "ground_state": {"method": "r²SCAN", "program": "dft", "energy_above_hull_meV_per_atom": 109, "magnetic_order": "none"}, "run_times": {"this_property": ["r²SCAN single point with band energies, 5 runs (12 atoms, 100 k-points): from 3 s (bands at 263 k-points) to 13 s (bands at 320 k-points) on 16 vCPUs, summing to 35 s.", "r²SCAN single point with band energies (12 atoms, 100 k-points, bands at 1 k-point): 13 s on 4 vCPUs (Intel Xeon).", "BoltzTraP2, band interpolation and Boltzmann transport (12 atoms, 3 bands, 665 irreducible k-points): 16 s on 4 vCPUs (Intel Xeon).", "Together these used 11 vCPU-minutes."]}}